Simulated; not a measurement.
{"formula": "Tl3B3Se10", "space_group": "P-1", "property": "effective masses", "method": {"name": "r²SCAN without spin–orbit coupling or phonons, as the bare bands' conductivity masses, averaged over each edge's carriers at 300 K", "program": "The DFT code and BoltzTraP2 26.3.1", "known_error": "In our tests against HSE06 with spin–orbit coupling, r²SCAN's mean masses were 8% off for the electrons of 12 semiconductors and 13% off for the holes of nine, which were mostly too light."}, "notes": ["A carrier's mass is the harmonic mean over directions.", "The distance to the next band is the least at one k-point, among the states within 0.1 eV of the edge.", "Spin–orbit coupling on its heavy atoms can change the masses markedly.", "Coordinates of k are in the reciprocal axes of the conventional cell.", "The remaining notes are on the crystal's structure and ground state.", "The gap in r²SCAN is typically 20 to 30% too narrow, by our tests."], "caution": "Some of these results are doubtful; see the notes after them.", "structure": {"cell": {"a": 7.213, "b": 8.244, "c": 14.699, "alpha": 104.66, "beta": 94.97, "gamma": 93.57}, "sites": [["Tl", "2i", 0.014, 0.3728, 0.2943], ["Tl", "2i", 0.2663, 0.9411, 0.3433], ["Tl", "2i", 0.3207, 0.6807, 0.9782], ["B", "2i", 0.1051, 0.1237, 0.9164], ["B", "2i", 0.2587, 0.2216, 0.7409], ["B", "2i", 0.3602, 0.4177, 0.5893], ["Se", "2i", 0.0688, 0.2978, 0.8388], ["Se", "2i", 0.1416, 0.2499, 0.0562], ["Se", "2i", 0.1444, 0.0184, 0.1279], ["Se", "2i", 0.157, 0.2474, 0.6107], ["Se", "2i", 0.2233, 0.5612, 0.514], ["Se", "2i", 0.2964, 0.9714, 0.7238], ["Se", "2i", 0.3409, 1.0025, 0.8891], ["Se", "2i", 0.4704, 0.7426, 0.4862], ["Se", "2i", 0.4801, 0.6511, 0.2132], ["Se", "2i", 0.4785, 0.5719, 0.7157]], "relaxed_in": "r²SCAN", "starting_structure": "a measured one from the Crystallography Open Database"}, "values": {"electron_mass_mₑ": 1.0, "electron_masses_by_direction_mₑ": {"at 14° from [1−11]": 0.59, "at 10° from a": 1.2, "at 25° from [011]": 2.3}, "electron_density_of_states_mass_mₑ": 1.7, "effective_density_of_conduction_states_at_300_K_per_cm3": 5.6e+19, "conduction_bottom_at": "near k = (0.44, −0.4, 0.04)", "distance_to_the_next_conduction_band_eV": 0.0, "hole_mass_mₑ": 1.9, "hole_masses_by_direction_mₑ": {"at 13° from [1−10]": 1.2, "at 28° from [110]": 2.2, "at 8° from c": 3.3}, "hole_density_of_states_mass_mₑ": 3.1, "effective_density_of_valence_states_at_300_K_per_cm3": 1.4e+20, "valence_top_at": "Γ", "distance_to_the_next_valence_band_eV": 0.09}, "ground_state": {"method": "r²SCAN", "program": "dft", "energy_above_hull_meV_per_atom": 2, "magnetic_order": "none"}, "notes_on_the_results": {"notes": ["With spin–orbit coupling the valence top is at a point near k = (0.04, 0, 0.17), so the holes' masses may differ from these.", "The remaining notes are on the crystal's structure and ground state.", "Its volume ends 5% larger than in the measured structure from which it began, which is beyond the usual error."]}, "run_times": {"this_property": ["r²SCAN single point with band energies, 7 runs (32 atoms, 12 k-points): from 10 s (bands at 2 k-points) to 2.4 min (bands at 320 k-points) on 16 vCPUs (AMD EPYC), summing to 9.1 min.", "BoltzTraP2, band interpolation and Boltzmann transport (32 atoms, 9 bands, 711 irreducible k-points): 24 s on 4 vCPUs (AMD EPYC).", "Together these used 2.4 vCPU-hours."]}}